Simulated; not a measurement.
{"formula": "MgPt2Si", "space_group": "Cmcm", "property": "electric field gradients and quadrupole couplings", "method": {"name": "r²SCAN", "program": "dft", "known_error": "These runs use's own PAW data, which differ from the ground state's."}, "notes": ["The gradients are for atoms at rest. Vzz is the tensor's principal value of largest size. A coupling is the size of eQVzz/h, for the isotope's tabulated quadrupole moment Q (Stone, IAEA, INDC(NDS)-0833, 2021).", "Spin–orbit coupling is left out, which can move the gradients at and beside Pt. In our tests it moved some heavy elements' by next to nothing, and Bi's in Bi₂Se₃ by over half.", "We haven't compared a gradient at Pt with measurement, so the known error doesn't cover it."], "caution": "Some of these results are doubtful; see the notes after them.", "values": {"sites": {"Mg": {"Vzz_1e21_V_per_m2": 0.86, "asymmetry": 0.45, "isotope": "25Mg", "quadrupole_coupling_size_MHz": 4.14, "highest_NQR_line_MHz": 1.2}, "Pt": {"Vzz_1e21_V_per_m2": 18.5, "asymmetry": 0.5, "Vzz_axis": "along a"}, "Si": {"Vzz_1e21_V_per_m2": -2.36, "asymmetry": 0.56}}}, "structure": {"cell": {"a": 3.393, "b": 10.383, "c": 6.995}, "sites": [["Mg", "4c", 0, 0.0311, 0.25], ["Pt", "8f", 0, 0.3636, 0.0434], ["Si", "4c", 0, 0.7605, 0.25]], "relaxed_in": "r²SCAN", "starting_structure": "a calculated one from the Open Quantum Materials Database"}, "ground_state": {"method": "r²SCAN", "program": "dft", "energy_above_hull_meV_per_atom": 13, "magnetic_order": "none"}, "notes_on_the_results": {"notes": ["By Löwdin's projections in the DFT code, Pt's d orbitals hold 9.15 electrons, and dxy + dx²−y² − (dxz + dyz)/2 − dz² is −0.05, with z along the axis of Vzz. These counts move charge from anions to cations, so they compare only between sites with like neighbours, and to about 0.03 electron. A positive imbalance makes Vzz more positive, but uneven p orbitals, which aren't counted, often outweigh it.", "The gradient at Pt is what is left of large parts that cancel.", "At Mg and Si, a coarser mesh of k-points may change the gradient by up to a quarter, or by 0.04 × 10²¹ V/m² where it is small."]}, "run_times": {"this_property": ["r²SCAN single point with electric field gradients (8 atoms, 3,072 k-points): 87 s on 4 vCPUs (Intel Xeon).", "r²SCAN single point with electric field gradients on a coarser k-mesh as a check (8 atoms, 1,600 k-points): 64 s on 4 vCPUs (Intel Xeon).", "r²SCAN single point (8 atoms, 750 k-points): 28 s on 4 vCPUs (AMD EPYC).", "Together these used 12 vCPU-minutes."]}}